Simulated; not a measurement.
{"formula": "CrMnRu4Ga2", "space_group": "P4/mmm", "property": "orbital make-up of the electronic states", "method": {"name": "r²SCAN, with Löwdin's projections of the states", "program": "our DFT code", "known_error": "In our tests on 61 crystals, our DFT code and VASP agreed within 0.05 eV on a centre and 1 point on a share nine times in ten, but another choice of orbitals often changes a share by 10 to 60% of itself, and typically moves a centre by 0.1 eV, or by 0.3 for an early metal's d and 0.7 for a metal's p."}, "notes": ["Our DFT code projects the states on free atoms' orbitals, made orthogonal by Löwdin's method, and our own script averages over energy, so counts and shares are approximate.", "A shell's centre is the mean energy of the middle 80% of its filled states, over all its element's atoms, and its marks are the means around their 10% and 90% points. Its count includes its share of the bonds, so a formally empty shell has one too.", "Energies are from the Fermi level, and states are counted down to −12 eV, or −17 for Cr 3d, Ga 4s and Ga 4p. A shell may have gaps between its marks, so its centre is a mean and needn't be a level. Weight in a distant band can pull a mark far out, and the centre too.", "Densities of states are of both spins, and are converged to about 5%, except beside narrow peaks and in dips. Those at the Fermi level are averaged over about 0.1 eV, so beside a steep edge they take in its tail.", "The rest of the states lies in shells that aren't named, such as most elements' outer s, or in no orbital, as between the atoms. Most metals' empty p shells aren't projected on, so their neighbours' counts and shares take in part of that weight.", "The remaining notes are on the crystal's structure and ground state.", "r²SCAN can give a metal moments that are too large, or that the real one lacks, and can choose the wrong order."], "caution": "The crystal's structure or ground state is in some doubt; see the notes after the results.", "values": {"filled_shells": {"Cr 3d": {"electrons_per_atom": 4.8, "centre_eV": -1.82, "lower_mark_eV": -4.3, "upper_mark_eV": -0.2}, "Mn 3d": {"electrons_per_atom": 5.5, "centre_eV": -2.59, "lower_mark_eV": -4.4, "upper_mark_eV": -1.0}, "Ru 4d": {"electrons_per_atom": 7.4, "centre_eV": -2.34, "lower_mark_eV": -4.6, "upper_mark_eV": -0.6}, "Ga 4s": {"electrons_per_atom": 1.1, "centre_eV": -6.97, "lower_mark_eV": -8.6, "upper_mark_eV": -1.4}, "Ga 4p": {"electrons_per_atom": 2.3, "centre_eV": -3.46, "lower_mark_eV": -5.5, "upper_mark_eV": -0.7}}, "states_at_the_fermi_level_per_eV_per_atom": 0.74, "mean_states_per_eV_per_atom_in_ranges_from_the_fermi_level": {"−1.5 to 0 eV": 1.28, "−0.3 to 0 eV": 1.13, "0 to 0.3 eV": 0.35, "0 to 1.5 eV": 0.48}, "shares_at_the_fermi_level_percent": {"Ru 4d": 62, "Cr 3d": 25, "Ga 4p": 5, "Mn 3d": 4, "Ga 4s": 1, "the rest": 3}, "states_at_the_fermi_level_per_eV_per_atom_of_its_element": {"Cr 3d": 1.47, "Mn 3d": 0.23, "Ru 4d": 0.92, "Ga 4s": 0.028, "Ga 4p": 0.16}}, "structure": {"cell": {"a": 4.224, "c": 5.948}, "sites": [["Cr", "1a", 0, 0, 0], ["Mn", "1d", 0.5, 0.5, 0.5], ["Ru", "4i", 0, 0.5, 0.2522], ["Ga", "1b", 0, 0, 0.5], ["Ga", "1c", 0.5, 0.5, 0]], "relaxed_in": "r²SCAN", "starting_structure": "a calculated one from the Open Quantum Materials Database"}, "ground_state": {"method": "r²SCAN", "program": "our DFT code", "energy_above_hull_meV_per_atom": 0, "magnetic_order": "antiferromagnetic"}, "notes_on_the_results": {"notes": ["Within 1.5 eV of the Fermi level the density of states, per eV and atom and averaged over about 0.1 eV, is highest (1.85) at −1.30 eV. Within 1.5 eV of the Fermi level it is lowest (0.21) at +0.25 eV.", "The remaining notes are on the crystal's structure and ground state.", "In its magnetic order, a distortion shifts atoms by up to 0.01 Å, which is averaged out in the structure that is given."]}, "run_times": {"this_property": ["Our DFT code, r²SCAN single point with density of states (16 atoms, 270 k-points, 1,408-point k-mesh for the density of states, spin-polarised): 2.4 min on 16 vCPUs (AMD EPYC)."]}}